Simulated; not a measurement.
{"formula": "NaNpTe2O8", "space_group": "P-1", "property": "spin–orbit splittings at the band edges", "method": {"name": "r²SCAN with spin–orbit coupling", "program": "dft", "known_error": "In our tests on 11 semiconductors with no atom heavier than tellurium, r²SCAN's split-off energies were typically 5% under the measured ones (in Carrier and Wei, arXiv:cond-mat/0403409), while its gaps are usually too narrow, and its spin splittings have had only one test against measurement (Sakano et al., arXiv:1205.3005)."}, "notes": ["The bands, and so the gap, were made self-consistent with spin–orbit coupling, with no atom moved.", "The crystal has an inversion, which with time reversal keeps every level twofold, so no band's spins are split.", "Coordinates of k are in the reciprocal axes of the conventional cell.", "The remaining notes are on the crystal's structure and ground state.", "Where empty 5f levels set the gap, that in r²SCAN can be far narrower than a hybrid functional's, and we haven't tested it against measurement."], "values": {"r²SCAN_gap_without_the_coupling_eV": 0.85, "r²SCAN_gap_with_the_coupling_eV": 0.76, "valence_top_at": "zone-boundary point k = (0, 0.5, 0.5)", "conduction_bottom_at": "zone-boundary point k = (0, 0.5, 0)", "valence_spin_splitting_meV": 0, "valence_spin_splitting_coefficient_α_eV_Å": 0, "conduction_spin_splitting_meV": 0, "conduction_spin_splitting_coefficient_α_eV_Å": 0}, "structure": {"cell": {"a": 5.237, "b": 5.119, "c": 7.1, "alpha": 82.67, "beta": 86.62, "gamma": 86.58}, "sites": [["Na", "1a", 0, 0, 0], ["Np", "1b", 0, 0, 0.5], ["Te", "2i", 0.4715, 0.4621, 0.2263], ["O", "2i", 0.0784, 0.2174, 0.6669], ["O", "2i", 0.2346, 0.1984, 0.2472], ["O", "2i", 0.3072, 0.7577, 0.5806], ["O", "2i", 0.3053, 0.6563, 0.9692]], "relaxed_in": "r²SCAN", "starting_structure": "a calculated one from the Alexandria database"}, "ground_state": {"method": "r²SCAN", "program": "dft", "energy_above_hull_meV_per_atom": 82, "magnetic_order": "none"}, "notes_on_the_results": {"notes": ["Without the coupling, the conduction edge at the zone-boundary point k = (0.5, 0.5, 0.5) has three levels within 1.01 eV. With it, the second pair of levels there lies 627 meV higher than the first, and the third 1.18 eV higher. The closest fit to one threefold level has a split-off energy of 518 meV. That doesn't count as a value, since they may be unrelated f levels of Np.", "Without the coupling, the valence edge isn't a threefold level that lies clear of the other bands, so it gets no split-off energy."]}, "run_times": {"this_property": ["r²SCAN+SOC single point with band energies (12 atoms, 90 k-points, with a search for the band edges over many further k-points): 4.2 min on 16 vCPUs (Intel Xeon)."]}}